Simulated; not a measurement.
{"formula": "Y2GeSe", "space_group": "I4_1/amd", "property": "electric field gradients and quadrupole couplings", "method": {"name": "r²SCAN+rVV10", "program": "dft", "known_error": "In our tests on 74 crystals, 83 quadrupole couplings of various elements lay typically 10% from the measured ones, and within 25% four times in five, though small ones can be far off."}, "notes": ["The gradients are for atoms at rest. Vzz is the tensor's principal value of largest size. A coupling is the size of eQVzz/h, for the isotope's tabulated quadrupole moment Q (Stone, IAEA, INDC(NDS)-0833, 2021)."], "caution": "Some of these results are doubtful; see the notes after them.", "values": {"sites": {"Y": {"Vzz_1e21_V_per_m2": -5.44, "asymmetry": 0.85}, "Ge": {"Vzz_1e21_V_per_m2": -1.73, "asymmetry": 0.0, "Vzz_axis": "along c (towards a neighbouring Y)", "isotope": "73Ge", "quadrupole_coupling_size_MHz": 8.21, "highest_NQR_line_MHz": 1.37}, "Se": {"Vzz_1e21_V_per_m2": 2.54, "asymmetry": 0.0}}}, "structure": {"origin_choice": 2, "cell": {"a": 5.804, "c": 11.69}, "sites": [["Y", "8e", 0, 0.25, 0.1201], ["Ge", "4a", 0, 0.75, 0.125], ["Se", "4b", 0, 0.25, 0.375]], "relaxed_in": "r²SCAN+rVV10", "starting_structure": "a guess, made by putting other elements into another crystal's structure, and relaxing or resizing it with learned potentials"}, "ground_state": {"method": "r²SCAN+rVV10", "program": "dft", "energy_above_hull_meV_per_atom": 0, "magnetic_order": "none"}, "notes_on_the_results": {"notes": ["By Löwdin's projections, Ge's p orbital along the axis of Vzz holds 1.15 electrons, and the two across it 1.13 each on average. These counts move charge from anions to cations, so they compare only between sites with like neighbours, and to about 0.03 electron. In our tests an imbalance of under 0.2 electron followed the gradient poorly.", "At Y and Se, a coarser mesh of k-points may change the gradient by up to a quarter, or by 0.04 × 10²¹ V/m² where it is small.", "Where the asymmetry is near 1, Vzz's sign and axis say little.", "The remaining notes are on the crystal's structure and ground state.", "Learned potentials relaxed some other structures of this formula and put them higher, and DFT didn't calculate them, so one may still be lower."]}, "run_times": {"this_property": ["r²SCAN+rVV10 single point with electric field gradients, 2 runs (8 atoms): 8 s (972 k-points) and 9 s (2,025 k-points) on 16 vCPUs (AMD EPYC).", "r²SCAN+rVV10 single point (8 atoms, 432 k-points): 26 s on 4 vCPUs (AMD EPYC).", "Together these used 6.3 vCPU-minutes."]}}